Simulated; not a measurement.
{"formula": "YAgGa2", "space_group": "Cmcm", "property": "Bader charges", "method": {"name": "r²SCAN, with Bader's analysis of the density", "program": "our DFT code", "known_error": "In our tests on over 100 crystals, our DFT code's and VASP's mean charges of an element differed by 0.01 e in the median, and by about 0.3 e at most, in perchlorates, where our DFT code's match a calculation with all the electrons."}, "notes": ["A Bader charge is not an oxidation state: in a salt it's usually smaller, and in an alloy it also counts how the atoms share the space.", "Our own script averages the atoms' charges, and gives any maximum of the density on a bond between two like atoms of a non-metal or metalloid to those atoms.", "Electrons between the atoms, as in an electride, count as an atom's unless the density has a maximum there."], "caution": "The crystal's structure or ground state is in some doubt; see the notes after the results.", "structure": {"cell": {"a": 4.515, "b": 10.4, "c": 6.589}, "sites": [["Y", "4c", 0, 0.0943, 0.25], ["Ag", "4c", 0, 0.7989, 0.25], ["Ga", "8f", 0, 0.3833, 0.0534]], "relaxed_in": "r²SCAN", "starting_structure": "a calculated one from the Alexandria database"}, "values": {"mean_charges_e": {"Y": 1.63, "Ag": -0.77, "Ga": -0.43}, "mean_basin_volumes_Å3": {"Y": 16.2, "Ag": 21.7, "Ga": 19.7}}, "ground_state": {"method": "r²SCAN", "program": "our DFT code", "energy_above_hull_meV_per_atom": 62, "magnetic_order": "none"}, "notes_on_the_results": {"notes": ["The remaining notes are on the crystal's structure and ground state.", "Another structure of this formula, one built by analogy with a form of TbAgGa₂, in space group Pnma, lies 41 meV per atom below the crystal."]}, "run_times": {"this_property": ["Our DFT code, r²SCAN single point with Bader charges (8 atoms, 600 k-points): 33 s on 4 vCPUs (Intel Xeon)."]}}